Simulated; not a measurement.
{"formula": "LaCuSi2", "space_group": "Cmcm", "property": "optical response and colour of a metal", "method": {"name": "r²SCAN", "program": "dft", "known_error": "In our tests on 21 metals, its reflectance near 633 nm missed the measured one by 4 percentage points in the median, but by 19 to 28 in copper, TiN and AuAl₂, and in an earlier test by 38 in VN."}, "notes": ["The spectrum is that of independent particles, without local fields or spin–orbit coupling. The free electrons' damping isn't calculated, but taken as 0.1 eV. The transitions between bands are smeared by 0.1 eV, and their lifetimes, which would smooth peaks and dips, are left out.", "A reflectance is a flat surface's at normal incidence, and the colour is that of its mirror reflection in daylight. They and ε are means over polarisations. The film is free-standing and has that mean ε, and the sunlight is AM1.5G. The sphere is far smaller than the wavelength, and a value for a range is a mean over photon energy.", "r²SCAN puts the filled d bands of Cu too high, so any transitions from them begin too low, in a true metal by some tenths of an eV. r²SCAN misplaces the f levels of La, so the transitions from or to them are unreliable.", "The lowest plasmon is taken as the first energy at which ε₁ rises through zero with an ε₂ under 2, or under 5 if that zero is sharp. The strongest peak of energy loss can lie far higher. Over 8 eV ε₁ often grazes zero, so the plasmon can be many eV wide, and another zero could have counted. Its energy hasn't been tested against measurement."], "structure": {"cell": {"a": 4.27, "b": 16.742, "c": 4.178}, "sites": [["La", "4c", 0, 0.1051, 0.25], ["Cu", "4c", 0, 0.751, 0.25], ["Si", "4c", 0, 0.3218, 0.25], ["Si", "4c", 0, 0.4647, 0.25]], "relaxed_in": "r²SCAN", "starting_structure": "a guess, made by putting other elements into another crystal's structure, and relaxing or resizing it with learned potentials"}, "values": {"unscreened_plasma_energy_of_free_electrons_eV": 3.67, "least_unscreened_plasma_energy_over_polarisations_eV": 3.4, "polarisation_of_plasmon_and_onset": "along c", "lowest_plasmon_eV": 14.7, "interband_onset_eV": null, "reflectance_percent": {"450 nm": 53, "550 nm": 51, "633 nm": 53, "650 nm": 54}, "permittivity_at_633_nm": {"ε1": -0.04, "ε2": 20}, "interband_ε2": {"0.5 eV": 58, "0.75 eV": 47, "1 eV": 31, "1.25 eV": 26, "1.5 eV": 27, "2 eV": 20, "3 eV": 15, "5 eV": 9.7}, "plasmonic_quality_−ε1/ε2_at_633_nm": 0.0, "colour_CIELAB": {"L*": 77, "a*": 2, "b*": -1, "C*": 2}, "sunlight_absorbed_by_an_opaque_piece_percent": 43, "daylight_through_a_10_nm_film_percent": 24, "width_of_hyperbolic_range_eV": 0.0, "absorption_of_a_small_sphere_in_water_um2_per_um3": {"400 to 700 nm": 14, "700 to 1350 nm": 5.4}, "mean_interband_ε2_from_800_to_2500_nm": 36}, "ground_state": {"method": "r²SCAN", "program": "dft", "energy_above_hull_meV_per_atom": 3, "magnetic_order": "none"}, "notes_on_the_results": {"notes": ["The free electrons' plasma energy is 3.67 eV (3.4 along a, 3.4 along b and 4.2 along c). The plasmon is given for light polarised along c, where the crystal conducts best. That polarisation's ε₁ first rises through zero at 1.31 eV, but with an ε₂ of 28 that is too damped to count as a plasmon. The lowest zero that is sharp, or has little loss, is the plasmon at 14.70 eV.", "For light polarised along c, the ε₂ of the transitions between bands is already over 1 at 0.3 eV, the lowest energy that is looked at, so no onset is given. A clear window, in which it stays under 1 just above the plasmon, is looked for only where the plasmon lies under 5 eV.", "At 633 nm, by axis, ε is 0.86 + 15i along a, −0.13 + 24i along b and −0.86 + 21i along c. Depending on the polarisation, it reflects 48% along a, 57% along b and 55% along c, a contrast of 8 points by the unrounded values.", "The absorption of a small sphere of it in water has no strong, clear peak between 0.5 and 5 eV, but rises to 52 μm² per μm³ by 5 eV. The sphere's plasmon needs ε₁ near −3.5 and a small ε₂.", "From 1.81 eV to 3.31 eV, ε₁ is negative for one polarisation and positive for another, and that is the widest of several such stretches. But to count as hyperbolic it has to be larger in size than ε₂ in both, and no such range is 0.05 eV wide. Within that stretch it comes nearest at 2.82 eV, where ε is 4.8 + 15i along a, −5.2 + 16i along b and −4.7 + 17i along c."]}, "run_times": {"this_property": ["r²SCAN single point with independent-particle optics (8 atoms, 384 k-points, 68 empty bands): 19 min on 4 vCPUs (AMD EPYC)."]}}